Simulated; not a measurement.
{"formula": "Sr6IrAu2", "space_group": "Pnnm", "property": "Bader charges", "method": {"name": "r²SCAN, with Bader's analysis of the density", "program": "our DFT code", "known_error": "In our tests on over 100 crystals, our DFT code's and VASP's mean charges of an element differed by 0.01 e in the median, and by about 0.3 e at most, in perchlorates, where our DFT code's match a calculation with all the electrons."}, "notes": ["Sites are numbered by element in the order of the structure's list, and are given only where an element's atoms differ by 0.05 e or more.", "A Bader charge is not an oxidation state: in a salt it's usually smaller, and in an alloy it also counts how the atoms share the space.", "Our own script averages the atoms' charges, and gives any maximum of the density on a bond between two like atoms of a non-metal or metalloid to those atoms.", "Electrons between the atoms, as in an electride, count as an atom's unless the density has a maximum there.", "The values leave out spin–orbit coupling."], "values": {"mean_charges_e": {"Sr": 1.08, "Ir": -2.61, "Au": -1.95}, "charges_of_unlike_sites_e": {"Sr1": 1.04, "Sr2": 1.11}, "mean_basin_volumes_Å3": {"Sr": 31.8, "Ir": 55.7, "Au": 57.8}}, "structure": {"cell": {"a": 7.224, "b": 7.681, "c": 13.06}, "sites": [["Sr", "4g", 0.2256, 0.3176, 0], ["Sr", "8h", 0.2337, 0.8423, 0.1587], ["Ir", "2a", 0, 0, 0], ["Au", "4f", 0, 0.5, 0.1765]], "relaxed_in": "r²SCAN", "starting_structure": "a calculated one from the Alexandria database"}, "ground_state": {"method": "r²SCAN", "program": "our DFT code", "energy_above_hull_meV_per_atom": 36, "magnetic_order": "none"}, "run_times": {"this_property": ["Our DFT code, r²SCAN single point with Bader charges (18 atoms, 120 k-points): 21 s on 16 vCPUs (Intel Xeon)."]}}